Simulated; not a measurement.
{"formula": "Sb2S3", "space_group": "C2/m", "property": "point defect", "of": {"defect": "interstitial S"}, "method": {"name": "r²SCAN+rVV10 supercell at one k-point, searched from several starting structures in PBEsol, corrected for its size, and set against HSE06's band edges", "program": "VASP 6.6.1, with our DFT code for the band edges and the permittivity, and pydefect 0.10.1 for the correction", "known_error": "This sort of defect wasn't checked systematically, but donors' levels deeper than 0.1 eV were 0.4 eV from measured ones on average, and anion vacancies' 0.6 eV; formation energies were 0.5 eV off for Schottky and Frenkel pairs, nearly all in halides, and a like calculation of neutral oxygen vacancies was 0.8 eV off."}, "notes": ["Charges from +2 to −2 were calculated, in a supercell of 50 atoms whose images lie 9.5 Å apart. There, at one mean-value k-point, away from Γ, VASP relaxed 19 defect structures with PBEsol, and then, with r²SCAN+rVV10, the best at each charge that the defect held. A relaxation stops, often at its first step in the second functional, once it is predicted to gain under 4 meV more in the first or 8 meV in the second, and that gain is counted. One that runs out of steps may have up to 50 meV left. The size correction (after Kumagai and Oba) uses a static permittivity of 7 to 92 by axis.", "Only its likeliest places were calculated, so a lower one may have been missed. Only the nearest neighbours are listed, so longer bonds may be left out.", "The remaining notes are on the crystal's structure and ground state.", "The gap in r²SCAN+rVV10 is typically 20 to 30% too narrow, by our tests."], "caution": "The crystal's structure or ground state is in some doubt; see the notes after the results.", "structure": {"cell": {"a": 14.374, "b": 3.793, "c": 9.482, "beta": 97.82}, "sites": [["Sb", "4i", 0.0068, 0, 0.2928], ["Sb", "4i", 0.2461, 0, 0.6832], ["S", "4i", 0.1509, 0, 0.1715], ["S", "4i", 0.3533, 0, 0.5034], ["S", "4i", 0.4301, 0, 0.1468]], "relaxed_in": "r²SCAN+rVV10", "starting_structure": "a guess, made by putting other elements into another crystal's structure, and relaxing or resizing it with learned potentials"}, "values": {"host_band_gap_eV": 1.76, "stable_charges": [2, 0, -2], "further_charges_may_be_stable": true, "transition_levels": [{"charges": "+2/0", "above_valence_band_eV": 0.58, "below_conduction_band_eV": 1.19}, {"charges": "0/-2", "above_valence_band_eV": 0.73, "below_conduction_band_eV": 1.04}], "formation_energy_with_fermi_level_at_valence_band_top_eV": {"+2": 0.31, "0": 1.47, "-2": 2.92}, "formation_energy_with_fermi_level_in_mid_gap_eV": 1.16, "growth_for_these_energies": {"favours_the_defect": "most", "chemical_potentials_from_elements_at_0_K_eV": {"S": -0.16}, "in_equilibrium_with": ["solid SbS₂ (structure by analogy)"]}, "opposite_growth": {"chemical_potentials_from_elements_at_0_K_eV": {"S": -0.44}, "in_equilibrium_with": ["solid SbS (structure by analogy)"], "adds_to_formation_energy_eV": 0.28}}, "ground_state": {"method": "r²SCAN+rVV10", "program": "our DFT code", "energy_above_hull_meV_per_atom": 41, "magnetic_order": "none"}, "notes_on_the_results": {"notes": ["Aligned by the mean electrostatic potential, HSE06's valence-band top lies 0.26 eV below r²SCAN+rVV10's, and its conduction-band bottom 0.16 eV above r²SCAN+rVV10's, whose gap is 1.34 eV with the supercell's settings. These values leave out spin–orbit coupling, which narrows the ground state's gap by 0.04 eV. Unless it is said below, a deep level stays put while those edges move, so its depth changes by that edge's shift.", "The level (+2/0) takes more than one electron at once, and there the charge +1 lies at most 0.58 eV higher (which is what a free hole adds to the charge of 0), so the size of any negative U isn't known. The level (0/−2) takes more than one electron at once (negative U), and there the charge −1 lies 0.30 eV higher with its hole self-trapped (and its self-interaction taken out).", "At a charge of −2, it has 2 Sb at 2.40 to 2.59 Å, and one Sb atom has moved 1.8 Å away from it. At a charge of 0, it has 1 S at 2.02 Å. At a charge of +2, it has 2 S at 2.00 to 2.23 Å.", "From its element at 0 K, whatever else that would form, it costs 0.16 eV less.", "The following capture's numbers are only for information, and aren't settled, since one of its two states is never stable. At a charge of −1 the defect can capture an electron from the conduction-band bottom, which frees 1.34 eV. The atoms then move, by 7.3 amu^½ Å in mass-weighted distance, and give 0.91 eV to phonons, so the emission peaks at 0.42 eV. Of that relaxation, 0.20 eV is the correction for the cell's size, mostly for the ions' polarisation beyond it. The motion and its forces are only those within the cell. By the forces that set off that motion, the phonons' mean energy is 21 meV, and so the Huang–Rhys factor is 44. That makes the band 0.33 eV wide at half its height in the cold, and 0.53 eV at 300 K. The two states' parabolas cross 0.05 eV up, which is the classical barrier to capture without light. Any error in HSE06's gap passes into these energies. This capture is at the level (−1/−2), 0.43 eV above the valence-band top and 1.34 eV below the conduction-band bottom. That isn't among the levels above, since the state at a charge of −1 misses being stable by 0.30 eV where it comes nearest. In that state the hole traps itself. It is shared by two S, which close from 3.40 to 2.93 Å and hold 40% and 36% of its orbital. Another bond of 2.85 Å, between one S and one Sb, shortens by 0.28 Å.", "With the Fermi level at the valence-band top, the formation energy is 2.49 eV at a charge of −1. By these runs that charge is never stable.", "With the Fermi level less than 0.30 eV below the conduction-band bottom its energy is below zero, so it would form until it had pushed the Fermi level back.", "The remaining notes are on the crystal's structure and ground state.", "Started from a learned potential's guess instead, DFT relaxes the crystal into another form, with space group C2/m and 24.91 Å³ per atom, which is 13 meV per atom lower.", "The crystal lies 41 meV per atom above another structure of this formula, one from the Materials Project in space group Pnma."]}, "run_times": {"this_property": ["Our DFT code, r²SCAN single point, 2 runs (10 atoms): 8 s (40 k-points) and 14 s (144 k-points) on 4 vCPUs (AMD EPYC).", "Our DFT code, r²SCAN single point with band energies (10 atoms, 40 k-points, bands at 98 k-points): 8 s on 16 vCPUs (AMD EPYC).", "Our DFT code, r²SCAN single point with band energies, 4 runs (10 atoms): from 8 s (40 k-points, bands at 10 k-points) to 21 s (80 k-points, bands at 4 k-points) on 4 vCPUs (AMD EPYC), summing to 55 s.", "Our DFT code, HSE06 single point with band energies (10 atoms, 60 k-points, bands at 6 k-points): 2.8 min on 16 vCPUs (AMD EPYC).", "Our DFT code, r²SCAN DFPT Γ-point phonons, permittivity and Born charges with their ground state (10 atoms, 108 k-points, further k-points of its own for the field's response): 50 s on 16 vCPUs (AMD EPYC).", "Our DFT code, r²SCAN DFPT Γ-point phonons with their ground state (10 atoms, 432 k-points): 79 s on 16 vCPUs (AMD EPYC).", "pydefect, finite-size charge corrections, 20 runs: 2 to 8 s each on 4 vCPUs (AMD EPYC), summing to 74 s.", "Its runs, timed or not, include those on the perfect crystal, and any on an element, but not those behind its hull of competing phases."]}}